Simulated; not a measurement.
{"material": "amorphous As₃₉Ge₁₉S₄₂", "family": "infrared chalcogenide glasses", "design": {"base": "S", "second": "As", "second_percent": 39, "third": "Ge", "third_percent": 19, "fourth": null, "fourth_percent": 0}, "nominal_atomic_percent": {"As": 39.0, "Ge": 19.0, "S": 42.0}, "method": "One cell of this glass, which learned potentials quenched from the melt and DFT then relaxed. One cell's values scatter about the glass's. The melts were cooled under a load, which was chosen to bring six trial glasses near their measured densities. So fast a quench leaves more disorder than a real glass has, and the composition may really crystallise or unmix. VASP then calculated the cells in r²SCAN+rVV10 at one k-point, without spin. A cell counts as relaxed if no force is over 0.15 eV/Å. A learned potential proposes how the ions follow a strain or a field, and directions in which it slides are pinned. That can leave one cell's modulus a fifth too high. The moduli are Voigt's averages, an upper bound. Neighbours are counted within 0.4 Å of the sum of their covalent radii but not across four-membered rings, and their means are over the atoms. The mean bond length averages each kind of bond's median. The formation energy is from the elements' crystals and molecules, whose runs had their own cutoff and k-meshes, with no correction. The electrons' responses are plain r²SCAN's. The spectrum is of independent electrons on a finer mesh, with the empty bands raised by HSE06's shift. Tauc's line is fitted where α is 100,000 to 400,000 per cm. The index is at 1550 nm, from that spectrum alone. The index leaves out the defects' absorption, below the Tauc gap or under 0.25 eV in r²SCAN. A nearly gapless cell's index can be a fifth from the others'.", "check_against_measurements": {"summary": "Against measurements on chalcogenide films and glasses, this method's mean error, and its root-mean-square error in a change, were: density 3% low and 4% (32 cases, and 1 with no value); Young's modulus 14% low and 20% (32 cases); index 7% high and 11% (18 cases); dielectric constant κ 4% high and 24% (8 cases, and 2 with no value); Tauc gap 22% low and 29% (27 cases). Over amorphous materials of all sorts, they were 1% high and 2% for 50 bond lengths, and 1% high and 13% for 53 coordination numbers. Between like materials the Tauc gap did no better than predicting no change. There were too few cases to judge dielectric constant κ. No formation energy or thermal conductivity was compared.", "properties": {"density": {"bar": "met", "least_change_taken_as_resolved": "10%"}, "Young's modulus": {"bar": "missed, with an error in a change of 20%, against a bar of 13% and 44% for predicting no change", "least_change_taken_as_resolved": "22%"}, "refractive index": {"bar": "missed, with an error in a change of 11%, against a bar of 3.5% and 22% for predicting no change", "least_change_taken_as_resolved": "13%"}, "mean bond length": {"bar": "missed, with an error in a change of 2.7% among films, against a bar of 2% and 22% for predicting no change", "least_change_taken_as_resolved": "4%"}, "mean coordination number": {"bar": "missed, with an error in a change of 13% (15% among films), against a bar of 10% and 69% for predicting no change", "least_change_taken_as_resolved": "17%"}}, "failed": {"Tauc gap, between like materials": "an error in a change of 29%, against a bar of 9% and 24% for predicting no change"}}, "atoms_in_the_cell": {"As": 38, "Ge": 19, "S": 41}, "density_g_per_cm3": 3.681, "youngs_modulus_gpa": 27.637, "mean_coordination": 2.796, "mean_bond_length_angstrom": 2.352, "formation_energy_ev_per_atom": -0.095, "bulk_modulus_gpa": 20.754, "shear_modulus_gpa": 10.812, "failures": [], "structure_from_the_learned_potential": {"cubic_cell_side_angstrom": 13.611, "positions_angstrom": {"As": [[7.307, 10.079, 11.701], [3.142, 10.011, 0.329], [11.024, 3.673, 0.472], [6.818, 7.378, 1.473], [6.726, 3.97, 1.693], [11.47, 6.905, 1.978], [4.461, 5.178, 1.852], [1.802, 3.246, 8.068], [2.007, 7.745, 0.685], [8.171, 5.56, 0.474], [10.274, 7.799, 7.583], [12.778, 0.788, 0.262], [0.861, 11.109, 0.31], [4.627, 12.849, 13.178], [12.377, 5.808, 13.543], [13.436, 8.504, 13.481], [3.923, 12.74, 8.014], [12.051, 7.964, 5.076], [12.729, 7.451, 7.439], [9.907, 4.941, 2.252], [5.9, 0.503, 1.237], [1.352, 8.233, 3.005], [4.345, 11.265, 6.05], [1.283, 13.501, 1.169], [5.956, 2.513, 13.468], [4.734, 1.289, 5.267], [8.376, 1.787, 5.491], [5.513, 9.7, 7.765], [13.03, 2.852, 1.651], [2.557, 0.602, 12.802], [5.471, 1.016, 7.631], [10.117, 13.459, 11.08], [7.3, 13.374, 6.485], [5.813, 12.718, 4.678], [6.236, 5.042, 9.151], [10.199, 11.563, 0.028], [13.345, 6.346, 3.599], [9.632, 11.001, 11.327]], "Ge": [[6.895, 8.86, 4.648], [1.508, 9.934, 10.883], [10.873, 5.26, 10.469], [8.869, 11.324, 6.978], [8.134, 12.87, 0.895], [9.685, 2.543, 8.681], [3.208, 6.085, 7.542], [13.496, 9.754, 7.804], [6.918, 1.662, 11.192], [7.721, 9.456, 0.456], [3.482, 7.583, 4.189], [11.496, 0.186, 2.306], [1.879, 13.453, 6.829], [13.251, 12.212, 4.881], [5.824, 7.486, 10.118], [13.118, 2.968, 8.859], [3.709, 5.303, 11.223], [3.467, 2.708, 0.026], [13.262, 13.092, 7.961]], "S": [[3.277, 3.239, 2.178], [6.867, 11.073, 1.713], [13.114, 0.882, 9.726], [9.92, 9.59, 0.952], [8.243, 10.595, 4.835], [1.467, 4.993, 6.719], [9.221, 0.357, 9.054], [7.941, 8.082, 10.869], [7.989, 7.37, 3.388], [0.42, 10.273, 5.692], [6.482, 2.507, 4.529], [7.2, 10.883, 8.565], [1.656, 13.103, 4.587], [1.93, 10.028, 8.723], [2.249, 4.335, 12.578], [12.126, 11.735, 3.047], [4.548, 5.616, 4.067], [0.549, 11.723, 11.792], [8.056, 3.165, 7.308], [12.998, 4.627, 10.388], [9.604, 6.037, 8.822], [6.564, 8.007, 6.655], [1.448, 1.96, 6.298], [3.54, 9.84, 11.745], [4.894, 9.262, 3.601], [11.923, 13.428, 6.182], [11.441, 3.108, 7.42], [0.196, 8.192, 11.3], [10.761, 6.67, 12.191], [2.664, 6.582, 9.666], [2.972, 7.98, 6.368], [9.267, 0.437, 2.509], [10.311, 6.602, 5.649], [8.727, 0.842, 12.576], [12.234, 1.9, 3.555], [5.091, 4.954, 7.221], [5.522, 13.451, 11.192], [12.273, 11.265, 8.867], [4.851, 3.664, 10.28], [9.638, 3.411, 10.743], [5.131, 6.658, 12.206]]}}, "structure_relaxed_by_dft": {"cubic_cell_side_angstrom": 13.571, "positions_angstrom": {"As": [[7.392, 10.009, 11.6], [3.046, 9.953, 0.431], [11.059, 3.659, 0.43], [6.769, 7.326, 1.376], [6.659, 3.959, 1.645], [11.343, 6.903, 2.039], [4.387, 5.171, 1.868], [1.798, 3.298, 8.142], [2.157, 7.591, 0.729], [8.122, 5.5, 0.37], [10.216, 7.888, 7.636], [12.671, 0.765, 0.338], [0.719, 11.039, 0.315], [4.57, 12.762, 13.2], [12.22, 5.921, 13.516], [13.494, 8.155, 13.429], [4.017, 12.658, 7.94], [12.047, 7.997, 5.089], [12.682, 7.478, 7.467], [9.826, 4.871, 2.189], [5.786, 0.522, 1.29], [1.31, 8.159, 2.995], [4.39, 11.233, 5.909], [1.222, 13.35, 1.205], [5.851, 2.476, 13.433], [4.767, 1.307, 5.178], [8.419, 1.799, 5.448], [5.51, 9.695, 7.626], [13.042, 2.83, 1.691], [2.487, 0.531, 12.766], [5.458, 1.051, 7.534], [10.1, 13.478, 11.11], [7.35, 13.359, 6.431], [5.895, 12.693, 4.579], [6.312, 5.034, 9.138], [10.167, 11.574, 0.083], [13.272, 6.282, 3.625], [9.69, 10.993, 11.331]], "Ge": [[6.845, 8.805, 4.54], [1.545, 9.88, 10.877], [10.765, 5.296, 10.447], [8.902, 11.231, 6.826], [8.065, 12.821, 0.894], [9.62, 2.533, 8.671], [3.246, 6.114, 7.542], [13.496, 9.761, 7.786], [6.84, 1.619, 11.158], [7.781, 9.367, 0.375], [3.431, 7.542, 4.206], [11.393, 0.199, 2.383], [1.941, 13.412, 6.84], [13.234, 12.222, 4.898], [5.834, 7.493, 10.107], [13.065, 3.018, 8.88], [3.738, 5.28, 11.184], [3.358, 2.668, 13.569], [13.271, 13.104, 7.961]], "S": [[3.181, 3.241, 2.15], [6.746, 11.001, 1.506], [13.126, 0.917, 9.741], [9.945, 9.584, 1.013], [8.175, 10.573, 4.692], [1.481, 5.021, 6.747], [9.17, 0.339, 9.074], [8.044, 8.022, 10.757], [7.94, 7.292, 3.297], [0.542, 10.31, 5.7], [6.532, 2.536, 4.461], [7.275, 10.769, 8.443], [1.678, 13.129, 4.574], [1.981, 9.986, 8.723], [2.192, 4.295, 12.457], [12.088, 11.706, 3.088], [4.446, 5.544, 4.101], [0.488, 11.631, 11.745], [7.989, 3.14, 7.29], [12.898, 4.665, 10.438], [9.598, 5.985, 8.706], [6.537, 7.95, 6.543], [1.548, 1.99, 6.356], [3.547, 9.805, 11.824], [4.842, 9.162, 3.465], [11.913, 13.458, 6.192], [11.4, 3.092, 7.418], [0.213, 8.117, 11.22], [10.607, 6.759, 12.148], [2.717, 6.631, 9.66], [2.967, 8.02, 6.369], [9.169, 0.383, 2.596], [10.14, 6.833, 5.611], [8.688, 0.867, 12.616], [12.199, 1.933, 3.595], [5.103, 4.952, 7.225], [5.488, 13.312, 11.205], [12.263, 11.266, 8.847], [4.903, 3.653, 10.256], [9.558, 3.419, 10.736], [5.133, 6.623, 12.221]]}}, "run_times": ["melt and quench on a learned NEP in LAMMPS, and an anneal on PET-MAD-S 1.6, 6 runs (98 to 102 atoms): 1,149 to 1,308 s each on 4 vCPUs (AMD EPYC).", "r²SCAN+rVV10 relaxation in VASP, 6 runs (98 to 102 atoms): 512 to 1,078 s each on 16 vCPUs (AMD EPYC, Intel Xeon).", "r²SCAN response to a field in VASP, 4 runs (98 to 102 atoms): 1,284 to 3,740 s each on 16 vCPUs (AMD EPYC, Intel Xeon).", "r²SCAN+rVV10 force constants in VASP, 4 runs (98 to 102 atoms): 509 to 898 s each on 16 vCPUs (AMD EPYC, Intel Xeon).", "r²SCAN+rVV10 elastic constants in VASP, 6 runs (98 to 102 atoms): 648 to 1,303 s each on 16 vCPUs (AMD EPYC, Intel Xeon).", "HSE06 levels in VASP, 4 runs (98 to 102 atoms): 134 to 223 s each on 16 vCPUs (AMD EPYC).", "r²SCAN optical spectrum in VASP, 4 runs (98 to 102 atoms): 368 to 629 s each on 16 vCPUs (AMD EPYC, Intel Xeon)."]}